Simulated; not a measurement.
{"series": "β-Hydride elimination from nBu in MMe2(nBu), in the gas", "what_changes": "the central atom, M", "about": "These values are gathered from the members' own records, and the series may have further members that aren't given here. A pair of members is compared in the methods that have both. The methods disagree on it if two put it in opposite orders, each by more than any stated margin, and it's otherwise too close to tell if one is within that margin. Signs are counted likewise. A percentage is null where the mean size is within the margin. Agreement between methods doesn't show that they're right.", "quantities": [{"quantity": "the reaction's enthalpy at 298 K, in kJ/mol", "methods_and_checks": ["Single points, in Gaussian bases, on PBE0-D3(BJ) structures, with shared vibrational and spin–orbit terms. CCSD(T) is in a triple-zeta basis, with MP2's correction to quadruple zeta. A member may never have been made. The check that follows covers only the members that are marked as within it. On 16 measured enthalpies of reductive elimination (of H2, CH4, SiH4 or a halogen, mostly from groups 13 and 14), ωB97M-V is off by a mean of 11 kJ/mol (3.7%), and passes the marks that were set beforehand."], "members": [{"member": "BMe2(nBu)", "ωB97M-V": 129.3, "PBE0-D3(BJ)": 140.2, "r²SCAN-D4": 132.2, "ωB97M(2)": 129.8, "CCSD(T)": 125.3}, {"member": "AlMe2(nBu)", "ωB97M-V": 118.5, "PBE0-D3(BJ)": 129.1, "r²SCAN-D4": 121.1, "ωB97M(2)": 116.2, "CCSD(T)": 112.3}, {"member": "GaMe2(nBu)", "ωB97M-V": 105.2, "PBE0-D3(BJ)": 115.2, "r²SCAN-D4": 107.9, "ωB97M(2)": 107.2, "CCSD(T)": 106.2}, {"member": "InMe2(nBu)", "ωB97M-V": 92.2, "PBE0-D3(BJ)": 102.8, "r²SCAN-D4": 94.6, "ωB97M(2)": 96.0, "CCSD(T)": 95.1}], "agreement": {"margin": 4.0, "all methods": {"on_each_member's_sign": {"agree": 4, "disagree": 0}, "on_each_pair's_order": {"agree": 6, "disagree": 0}}, "PBE0-D3(BJ) against ωB97M-V": {"on_each_member's_sign": {"agree": 4, "disagree": 0}, "on_each_pair's_order": {"agree": 6, "disagree": 0}, "mean_difference": 10.5, "mean_absolute_difference_as_percent_of_the_mean_size": 9.5, "mean_absolute_difference_in_changes_between_members_as_percent_of_their_mean_size": 2.2}, "r²SCAN-D4 against ωB97M-V": {"on_each_member's_sign": {"agree": 4, "disagree": 0}, "on_each_pair's_order": {"agree": 6, "disagree": 0}, "mean_difference": 2.65, "mean_absolute_difference_as_percent_of_the_mean_size": 2.4, "mean_absolute_difference_in_changes_between_members_as_percent_of_their_mean_size": 1.3}, "ωB97M(2) against ωB97M-V": {"on_each_member's_sign": {"agree": 4, "disagree": 0}, "on_each_pair's_order": {"agree": 6, "disagree": 0}, "mean_difference": 1.0, "mean_absolute_difference_as_percent_of_the_mean_size": 1.9, "mean_absolute_difference_in_changes_between_members_as_percent_of_their_mean_size": 15.9}, "CCSD(T) against ωB97M-V": {"on_each_member's_sign": {"agree": 4, "disagree": 0}, "on_each_pair's_order": {"agree": 6, "disagree": 0}, "mean_difference": -1.58, "mean_absolute_difference_as_percent_of_the_mean_size": 3.2, "mean_absolute_difference_in_changes_between_members_as_percent_of_their_mean_size": 25.9}}}, {"quantity": "the saddle point's enthalpy over the separate reactants at 298 K, in kJ/mol", "methods_and_checks": ["Single points, in Gaussian bases, on PBE0-D3(BJ) structures, with shared vibrational and spin–orbit terms. CCSD(T) is in a triple-zeta basis, with MP2's correction to quadruple zeta. A member may never have been made. The check that follows covers only the members that are marked as within it. A check on 9 measured activation energies (of β-hydride elimination from alkyls of B, Al and Ga, and of the decay of SiH4, Si2H6 and GeH4) missed its marks, as only 5 gave a saddle in PBE0. With ωB97M-V added for such saddles, 9 of the same cases give one, and ωB97M-V is off by a mean of 10 kJ/mol (6.3%), and most on Si2H6, whose saddle lies under its products. Its changes between like molecules are 83% off, and too few are clear for a verdict."], "members": [{"member": "BMe2(nBu)", "note": "It's within the check. ", "ωB97M-V": 132.6, "PBE0-D3(BJ)": 135.3, "r²SCAN-D4": 131.1, "ωB97M(2)": 133.6, "CCSD(T)": 130.2}, {"member": "AlMe2(nBu)", "note": "It's within the check.", "ωB97M-V": 120.1, "PBE0-D3(BJ)": 113.1, "r²SCAN-D4": 100.9, "ωB97M(2)": 122.4, "CCSD(T)": 121.3}, {"member": "GaMe2(nBu)", "note": "It's within the check.", "ωB97M-V": 137.8, "PBE0-D3(BJ)": 131.3, "r²SCAN-D4": 119.2, "ωB97M(2)": 137.3, "CCSD(T)": 135.9}, {"member": "InMe2(nBu)", "ωB97M-V": 141.7, "PBE0-D3(BJ)": 137.0, "r²SCAN-D4": 123.8, "ωB97M(2)": 141.7, "CCSD(T)": 141.7}], "agreement": {"margin": 4.0, "all methods": {"on_each_member's_sign": {"agree": 4, "disagree": 0}, "on_each_pair's_order": {"agree": 3, "disagree": 2, "too_close_to_tell": 1}}, "PBE0-D3(BJ) against ωB97M-V": {"on_each_member's_sign": {"agree": 4, "disagree": 0}, "on_each_pair's_order": {"agree": 3, "disagree": 0, "too_close_to_tell": 3}, "mean_difference": -3.87, "mean_absolute_difference_as_percent_of_the_mean_size": 3.9, "mean_absolute_difference_in_changes_between_members_as_percent_of_their_mean_size": 44.1}, "r²SCAN-D4 against ωB97M-V": {"on_each_member's_sign": {"agree": 4, "disagree": 0}, "on_each_pair's_order": {"agree": 3, "disagree": 2, "too_close_to_tell": 1}, "mean_difference": -14.3, "mean_absolute_difference_as_percent_of_the_mean_size": 10.7, "mean_absolute_difference_in_changes_between_members_as_percent_of_their_mean_size": 76.9}, "ωB97M(2) against ωB97M-V": {"on_each_member's_sign": {"agree": 4, "disagree": 0}, "on_each_pair's_order": {"agree": 4, "disagree": 0, "too_close_to_tell": 2}, "mean_difference": 0.7, "mean_absolute_difference_as_percent_of_the_mean_size": 0.7, "mean_absolute_difference_in_changes_between_members_as_percent_of_their_mean_size": 13.4}, "CCSD(T) against ωB97M-V": {"on_each_member's_sign": {"agree": 4, "disagree": 0}, "on_each_pair's_order": {"agree": 5, "disagree": 0, "too_close_to_tell": 1}, "mean_difference": -0.775, "mean_absolute_difference_as_percent_of_the_mean_size": 1.0, "mean_absolute_difference_in_changes_between_members_as_percent_of_their_mean_size": 18.1}}}]}